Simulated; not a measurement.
{"formula": "HgIn2S4", "space_group": "Fd-3m", "property": "relaxed structure and ground state", "method": {"name": "PBE", "program": "VASP 6.6.1", "in_general": "The crystal is relaxed with density functional theory in VASP, a plane-wave PAW code, using PBE, a GGA functional, with spin. DFT starts from a learned potential's guess (PET-MAD or PET-OMat) where that lies near the starting structure, and from the starting structure too where the guess goes far. A few collinear magnetic orders are tried wherever a moment survives, and the relaxation keeps the starting symmetry unless such an order lowers it. All this is at 0 K, for perfectly ordered crystals, without zero-point energy, spin–orbit coupling, a Hubbard U or long-range dispersion forces. VASP gives the energies, forces and stresses, and our own optimiser moves the atoms and the cell, with the stress corrected for the finite cutoff."}, "structure": {"origin_choice": 2, "cell": {"a": 11.053}, "sites": [["Hg", "8a", 0.125, 0.125, 0.125], ["In", "16d", 0.5, 0.5, 0.5], ["S", "32e", 0.2604, 0.2604, 0.2604]], "relaxed_in": "PBE", "starting_structure": "a measured one from the Crystallography Open Database", "before_relaxation": {"space_group": "Fd-3m", "origin_choice": 2, "cell": {"a": 10.812}, "sites": [["Hg", "8a", 0.125, 0.125, 0.125], ["In", "16d", 0.5, 0.5, 0.5], ["S", "32e", 0.263, 0.263, 0.263]]}}, "values": {"volume_Å3_per_atom": 24.11, "density_g_per_cm3": 5.49, "formation_energy_eV_per_atom": -0.462, "band_gap_eV": 0.31, "least_direct_gap_eV": 0.53, "magnetic_order": "none"}, "measured": ["Measured at an unlisted temperature: a = 10.812 Å (Hahn and Klingler, Zeitschrift für anorganische und allgemeine Chemie, 1950; COD 9012324). The relaxed volume is 6.8% larger. In the measured cell, the relaxed fractional coordinates put every atom within 0.05 Å of its measured place."], "notes_on_the_results": {"notes": ["Relaxed HgIn₂S₄: space group Fd-3m, 14 atoms in the primitive cell, 24.11 Å³ per atom, 5.49 g/cm³", "Neighbours: Hg has 4 S at 2.59 Å [HgS₄ tetrahedron]. In has 6 S at 2.65 Å [InS₆ octahedron, angles 85 to 95°]. S has 1 Hg at 2.59 Å and 3 In at 2.65 Å. The shortest In–In distance is 3.91 Å.", "Formation energy: −0.462 eV per atom, from simple cubic Hg (space group Pm-3m, not its usual form), tetragonal In (space group I4/mmm) and orthorhombic S₈ (space group Fddd).", "Magnetism: no moments survive from a start with parallel spins.", "Band gap (PBE): 0.31 eV, indirect, from a point near k = (0.57, 0.57, 0) to Γ. The least direct gap is 0.53 eV, at Γ. Here k is in the reciprocal axes of the conventional cell."]}, "run_times": {"this_calculation": ["VASP, PBE single point, 2 runs (14 atoms): 45 s (16 k-points, spin-polarised, light settings) and 66 s (4×4×4 k-mesh) on 16 vCPUs (AMD EPYC).", "The learned potential PET-OMat, finite-difference Hessian to precondition DFT's relaxation (14 atoms): 10 s on 4 vCPUs (AMD EPYC).", "VASP, PBE relaxation (14 atoms, 3×3×3 k-mesh, 3 steps): 94 s on 16 vCPUs (AMD EPYC).", "VASP, PBE single point with band energies (14 atoms, 4×4×4 k-mesh, bands at 42 k-points): 4.1 min on 16 vCPUs (AMD EPYC).", "Together these used 2.0 vCPU-hours."]}}